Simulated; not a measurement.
{"formula": "KSrAsO4·8H2O", "space_group": "I4_1md", "property": "phonon spectrum", "method": {"name": "harmonic phonons by finite displacements in r²SCAN", "program": "The DFT code for the forces and phonopy 4.13 for the interpolation, with our own scripts for the force constants and sums", "known_error": "In our tests of r²SCAN on insulators without moments, the highest optical frequency at Γ, without any longitudinal shift, was typically 1.3% from the measured one (91 crystals) and the entropy at 298 K 1.2% (62), with nine in ten within about 6 and 4%, but one soft polar mode was 30% too low."}, "notes": ["The force constants are from frozen waves at 4 distinct wavevectors, on a superlattice that is at least 14 Å across.", "The LO–TO splitting is from Born charges and ε∞ found by perturbation theory with r²SCAN.", "The optical frequencies at Γ are without the shift of the longitudinal modes.", "The sums over the modes are given whether or not the crystal survives to each temperature, and leave out anharmonicity and thermal expansion.", "An instability between the calculated wavevectors could be missed, as could a weak one to a uniform strain.", "The Debye temperature is that of a Debye spectrum with the same mean frequency, and can lie far from the usual one, which rests on the sound waves.", "The dispersion's lines are in the reciprocal axes of the conventional cell, and run from Γ up to the wave that doubles the primitive cell. A point with * is interpolated, which is least sure for the lowest branches, and can make a real mode imaginary. At ζ = 0 the longitudinal modes have their shift for that direction. Only the lowest and the highest modes are listed, and … stands for the rest.", "Wavevectors q are in the reciprocal axes of the conventional cell.", "The remaining notes are on the crystal's structure and ground state.", "The gap in r²SCAN is typically 20 to 30% too narrow, by our tests."], "values": {"has_imaginary_modes": false, "highest_frequency_cm-1": 3589, "optical_frequencies_at_gamma_cm-1": [54, 54, 69, 69, 76, 94, 97, 99, 99, 103, 107, 107, 111, 111, 116, 122, 122, 123, 127, 133, 133, 135, 141, 141, 141, 149, 149, 152, 154, 156, 156, 173, 177, 177, 183, 191, 194, 194, 203, 208, 210, 212, 212, 213, 213, 221, 223, 223, 229, 229, 236, 238, 239, 243, 243, 246, 249, 249, 255, 261, 263, 282, 283, 285, 285, 291, 291, 300, 308, 345, 361, 363, 370, 391, 397, 400, 400, 418, 418, 562, 564, 590, 590, 604, 623, 636, 636, 639, 649, 649, 652, 679, 681, 682, 682, 692, 702, 702, 710, 714, 714, 717, 725, 731, 731, 744, 755, 755, 765, 766, 771, 777, 778, 791, 799, 801, 801, 806, 806, 812, 817, 820, 820, 831, 837, 846, 846, 862, 862, 882, 899, 915, 915, 951, 955, 1633, 1633, 1652, 1652, 1669, 1670, 1681, 1681, 1720, 1724, 1728, 1731, 1731, 1746, 1767, 1778, 3297, 3298, 3302, 3302, 3328, 3328, 3333, 3333, 3335, 3344, 3344, 3360, 3360, 3369, 3373, 3384, 3384, 3399, 3399, 3416, 3420, 3420, 3444, 3444, 3448, 3451, 3473, 3473, 3503, 3503, 3519, 3537], "highest_longitudinal_frequency_at_gamma_cm-1": 3547, "frequencies_at_zone_boundary_cm-1": {"q = (0, 0, 1)": [27, 27, 36, 36, 60, 60, 80, 80, 95, 95, 100, 100, 100, 100, 101, 101, 117, 117, 123, 123, 130, 130, 132, 132, 138, 138, 148, 148, 148, 148, 151, 151, 157, 157, 172, 172, 188, 188, 192, 192, 192, 192, 209, 209, 211, 211, 215, 215, 223, 223, 232, 232, 239, 239, 243, 243, 245, 245, 251, 251, 259, 259, 261, 261, 264, 264, 272, 272, 303, 303, 306, 306, 360, 360, 362, 362, 398, 398, 401, 401, 418, 418, 563, 563, 589, 589, 610, 610, 640, 640, 648, 648, 653, 653, 674, 674, 678, 678, 701, 701, 703, 703, 721, 721, 722, 722, 727, 727, 755, 755, 755, 755, 769, 769, 786, 786, 799, 799, 800, 800, 809, 809, 819, 819, 834, 834, 839, 839, 846, 846, 862, 862, 894, 894, 915, 915, 954, 954, 1633, 1633, 1652, 1652, 1670, 1670, 1681, 1681, 1721, 1721, 1731, 1731, 1738, 1738, 1774, 1774, 3298, 3298, 3302, 3302, 3328, 3328, 3333, 3333, 3344, 3344, 3360, 3360, 3363, 3363, 3384, 3384, 3399, 3399, 3420, 3420, 3426, 3426, 3444, 3444, 3453, 3453, 3473, 3473, 3503, 3503, 3529, 3529], "q = (1/2, 1/2, 0)": [46, 46, 72, 72, 78, 78, 85, 85, 89, 89, 100, 100, 108, 108, 114, 114, 118, 118, 124, 124, 129, 129, 134, 134, 141, 141, 145, 145, 151, 151, 168, 168, 170, 170, 177, 177, 178, 178, 188, 188, 195, 195, 196, 196, 197, 197, 204, 204, 215, 215, 217, 217, 226, 226, 234, 234, 251, 251, 263, 263, 265, 265, 271, 271, 276, 276, 292, 292, 308, 308, 315, 315, 334, 334, 379, 379, 384, 384, 404, 404, 409, 409, 586, 586, 615, 615, 625, 625, 638, 638, 648, 648, 663, 663, 665, 665, 674, 674, 679, 679, 695, 695, 700, 700, 714, 714, 726, 726, 749, 749, 779, 779, 780, 780, 783, 783, 790, 790, 800, 800, 808, 808, 816, 816, 838, 838, 841, 841, 854, 854, 865, 865, 889, 889, 928, 928, 940, 940, 1614, 1614, 1660, 1660, 1674, 1674, 1692, 1692, 1726, 1726, 1726, 1726, 1746, 1746, 1754, 1754, 3302, 3302, 3303, 3303, 3331, 3331, 3334, 3334, 3343, 3343, 3350, 3350, 3364, 3364, 3369, 3369, 3387, 3387, 3399, 3399, 3434, 3434, 3441, 3441, 3445, 3445, 3467, 3467, 3488, 3488, 3589, 3589], "q = (1/2, 0, 1/2)": [48, 53, 53, 66, 67, 70, 76, 78, 86, 92, 97, 100, 104, 106, 108, 110, 118, 121, 123, 127, 130, 133, 136, 138, 140, 143, 146, 151, 152, 153, 160, 163, 169, 170, 172, 174, 178, 180, 182, 187, 189, 189, 191, 196, 201, 205, 205, 210, 214, 219, 228, 232, 236, 238, 238, 243, 243, 246, 249, 249, 257, 261, 263, 265, 279, 282, 283, 290, 295, 303, 311, 318, 339, 343, 361, 374, 393, 394, 400, 401, 411, 434, 578, 595, 597, 600, 607, 616, 626, 636, 646, 654, 659, 660, 670, 672, 674, 677, 683, 689, 692, 693, 700, 710, 717, 731, 734, 740, 744, 756, 758, 766, 767, 782, 783, 784, 793, 799, 800, 802, 808, 809, 816, 821, 829, 833, 836, 838, 848, 855, 864, 866, 883, 899, 917, 928, 944, 953, 1631, 1632, 1649, 1650, 1671, 1675, 1678, 1685, 1724, 1727, 1728, 1729, 1744, 1753, 1759, 1760, 3299, 3299, 3300, 3305, 3326, 3333, 3335, 3336, 3337, 3340, 3347, 3358, 3360, 3368, 3373, 3380, 3383, 3399, 3399, 3400, 3419, 3421, 3444, 3445, 3457, 3461, 3470, 3473, 3482, 3503, 3563, 3575]}, "dispersion_cm-1": {"(ζ, 0, 0)": {"ζ = 0": [0, 0, 0, 54, 54, 69, 69, 76, 94, 97, 99, 99, 103, 107, 110, 111, 116, 119, 122, "…", 3484, 3503, 3519, 3537, 3547], "ζ = 1/2*": [48, 52, 53, 66, 67, 70, 76, 78, 86, 92, 96, 101, 104, 107, 109, "…", 3473, 3482, 3503, 3563, 3575], "ζ = 1": [27, 27, 36, 36, 60, 60, 80, 80, 95, 95, 100, 100, 100, 100, 101, 101, 117, 117, 123, 123, 130, 130, 132, 132, 138, 138, 148, 148, 148, 148, 151, 151, "…", 3444, 3444, 3453, 3453, 3473, 3473, 3503, 3503, 3529, 3529]}, "(ζ, ζ, 0)": {"ζ = 0": [0, 0, 0, 54, 54, 69, 69, 76, 94, 97, 99, 99, 103, 107, 110, 111, 116, 119, 122, "…", 3484, 3503, 3519, 3537, 3547], "ζ = 1/4*": [37, 47, 56, 66, 69, 70, 85, 87, 90, 96, 97, 100, 103, 103, 104, "…", 3482, 3491, 3492, 3570, 3572], "ζ = 1/2": [46, 46, 72, 72, 78, 78, 85, 85, 89, 89, 100, 100, 108, 108, 114, 114, 118, 118, 124, 124, 129, 129, 134, 134, 141, 141, 145, 145, 151, 151, "…", 3441, 3441, 3445, 3445, 3467, 3467, 3488, 3488, 3589, 3589]}, "(0, 0, ζ)": {"ζ = 0": [0, 0, 0, 54, 54, 69, 69, 76, 97, 99, 99, 103, 105, 107, 107, 111, 111, 116, 122, 122, 123, 128, 133, 133, "…", 3463, 3473, 3473, 3503, 3503, 3519, 3537], "ζ = 1/2*": [15, 15, 33, 46, 46, 74, 75, 75, 96, 96, 98, 102, 102, 105, 105, 108, 115, 115, 123, 123, 127, 131, "…", 3459, 3473, 3473, 3503, 3503, 3522, 3535], "ζ = 1": [27, 27, 36, 36, 60, 60, 80, 80, 95, 95, 100, 100, 100, 100, 101, 101, 117, 117, 123, 123, 130, 130, 132, 132, 138, 138, 148, 148, 148, 148, 151, 151, "…", 3444, 3444, 3453, 3453, 3473, 3473, 3503, 3503, 3529, 3529]}}, "density_of_states": {"bin_width_cm-1": 200, "percent_of_modes": [23, 19, 4, 18, 10, 0, 0, 0, 9, 0, 0, 0, 0, 0, 0, 0, 11, 7]}, "mean_frequency_cm-1": 1047, "mean_frequency_by_element_cm-1": {"K": 133, "Sr": 128, "H": 1700, "As": 319, "O": 388}, "debye_temperature_of_the_mean_frequency_K": 2008, "widest_gap_cm-1": 1519, "branch_groups": [{"branches": 72, "range_cm-1": [0, 318], "kinetic_energy_percent": {"O": 73}}, {"branches": 10, "range_cm-1": [334, 434], "kinetic_energy_percent": {"O": 84, "As": 11}}, {"branches": 52, "range_cm-1": [562, 900], "kinetic_energy_percent": {"H": 82, "O": 15}}, {"branches": 2, "range_cm-1": [915, 928], "kinetic_energy_percent": {"H": 92}}, {"branches": 2, "range_cm-1": [940, 955], "kinetic_energy_percent": {"H": 86, "O": 13}}, {"branches": 2, "range_cm-1": [1614, 1634], "kinetic_energy_percent": {"H": 94}}, {"branches": 2, "range_cm-1": [1649, 1660], "kinetic_energy_percent": {"H": 94}}, {"branches": 4, "range_cm-1": [1669, 1693], "kinetic_energy_percent": {"H": 94}}, {"branches": 8, "range_cm-1": [1720, 1778], "kinetic_energy_percent": {"H": 94}}, {"branches": 4, "range_cm-1": [3297, 3305], "kinetic_energy_percent": {"H": 93}}, {"branches": 18, "range_cm-1": [3326, 3434], "kinetic_energy_percent": {"H": 95}}, {"branches": 10, "range_cm-1": [3441, 3589], "kinetic_energy_percent": {"H": 94}}], "zero_point_energy_meV_per_atom": 194.6, "vibrational_free_energy_meV_per_atom": {"50 K": 194, "100 K": 193, "200 K": 186, "298 K": 174, "600 K": 112, "1000 K": -12}, "vibrational_entropy_J_per_K_mol_atoms": {"50 K": 1.2, "100 K": 4.0, "200 K": 9.6, "298 K": 14.2, "600 K": 24.8, "1000 K": 34.2}, "isochoric_heat_capacity_J_per_K_mol_atoms": {"50 K": 2.5, "100 K": 6.0, "200 K": 10.1, "298 K": 12.9, "600 K": 17.2, "1000 K": 19.8}, "isochoric_specific_heat_at_298_K_J_per_g_K": 0.974, "mean_on_site_force_constant_N_per_m": {"K": 49, "Sr": 119, "H": 258, "As": 796, "O": 438}, "rms_displacement_along_one_axis_at_298_K_Å": {"K": 0.14, "Sr": 0.117, "H": 0.177, "As": 0.096, "O": 0.139}, "rms_displacement_along_one_axis_at_0_K_Å": {"K": 0.062, "Sr": 0.046, "H": 0.137, "As": 0.04, "O": 0.073}, "rms_displacement_by_axis_at_298_K_Å": {"K": {"c": 0.152, "perpendicular to c": 0.134}, "Sr": {"c": 0.131, "perpendicular to c": 0.109}, "H": {"c": 0.19, "perpendicular to c": 0.171}, "As": {"c": 0.101, "perpendicular to c": 0.093}, "O": {"c": 0.152, "perpendicular to c": 0.133}}}, "structure": {"cell": {"a": 7.108, "c": 23.53}, "sites": [["K", "4a", 0, 0, -0.0002], ["Sr", "4a", 0, 0, 0.1596], ["H", "16c", 0.1095, 0.3543, 0.074], ["H", "16c", 0.1099, 0.1412, 0.3465], ["H", "16c", 0.1696, 0.2289, 0.6759], ["H", "16c", 0.1743, 0.2929, 0.7385], ["As", "4a", 0, 0, 0.5828], ["O", "8b", 0, 0.1981, 0.623], ["O", "8b", 0, 0.219, 0.3375], ["O", "8b", 0, 0.2831, 0.0872], ["O", "8b", 0, 0.3013, 0.7929], ["O", "16c", 0.2313, 0.2576, 0.4559]], "relaxed_in": "r²SCAN", "starting_structure": "a calculated one from the Materials Project"}, "ground_state": {"method": "r²SCAN", "program": "dft", "energy_above_hull_meV_per_atom": 0, "magnetic_order": "none"}, "notes_on_the_results": {"notes": ["The zone's boundary is listed only where a wave doubles the cell. The softest mode there has 48% of its kinetic energy on O, 20% on As and 20% on Sr, and moves the atoms mostly perpendicular to c."]}, "run_times": {"this_property": ["r²SCAN single point, 228 runs: from 23 s (62 atoms, 4×4×4 k-mesh) to 86 s (124 atoms, 32 k-points) on 16 vCPUs (AMD EPYC), summing to 3.4 h.", "r²SCAN DFPT permittivity and Born charges with their ground state (62 atoms, 25 k-points, further k-points of its own for the field's response): 31 s on 16 vCPUs (AMD EPYC).", "phonopy, phonon spectrum and thermal properties from given force constants (62 atoms): 17 s on 4 vCPUs (AMD EPYC).", "phonopy, phonon density of states from given force constants (62 atoms): 7 s on 4 vCPUs (AMD EPYC).", "phonopy, phonon dispersion from given force constants (62 atoms): 3 s on 4 vCPUs (AMD EPYC).", "Together these used 55 vCPU-hours."]}}